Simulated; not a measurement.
{"formula": "RbIrF6", "space_group": "R-3m", "property": "altermagnetism and spin splitting", "method": {"name": "r²SCAN", "program": "dft", "known_error": "Its classing of a given order agreed with a second analysis for all 137 antiferromagnets in our tests, so it is as sure as the calculated order and structure."}, "notes": ["In the calculated order, spins are opposed in all of the Ir–Ir pairs at 5.13 Å and in none at 6.72 Å. The real crystal's pattern can be another.", "The values leave out spin–orbit coupling.", "The remaining notes are on the crystal's structure and ground state.", "The magnetic orders were compared without spin–orbit coupling, which is strong on Ir, and can change which is lowest.", "r²SCAN can choose the wrong magnetic order, or give one to a crystal that really has none."], "caution": "The crystal's structure or ground state is in some doubt; see the notes after the results.", "structure": {"cell": {"a": 7.763, "c": 7.515}, "sites": [["Rb", "3a", 0, 0, 0], ["Ir", "3b", 0, 0, 0.5], ["F", "18h", 0.1149, 0.8851, 0.6448]], "relaxed_in": "r²SCAN", "starting_structure": "a calculated one, made by putting other elements into a structure from the Materials Project or the Crystallography Open Database and relaxing it with the learned potential PET-OMat"}, "values": {"is_altermagnet": false, "largest_spin_moment_within_a_sphere_μB": 0.91}, "ground_state": {"method": "r²SCAN", "program": "dft", "energy_above_hull_meV_per_atom": 0, "magnetic_order": "antiferromagnetic"}, "notes_on_the_results": {"notes": ["It isn't an altermagnet, since a translation takes one spin's atoms to the other's, which makes the two spins' bands the same at every k-point. None of the orders that were searched is one.", "The remaining notes are on the crystal's structure and ground state.", "Without a U, the gap in r²SCAN of a compound with moments on an open d shell can be several times too narrow.", "By the formula's charges, its Ir has four 5d electrons, and in an octahedron spin–orbit coupling usually leaves such an ion with no moment (J = 0). So the real crystal may well have no moments on Ir, and no order of them. In our tests K₂OsBr₆ and Ba₂YIrO₆ kept their moments even with the coupling, though both are really non-magnetic (Warzanowski et al., doi:10.1103/PhysRevB.108.125120, 2023; and Hammerath et al., arXiv:1707.06027, 2017)."]}}